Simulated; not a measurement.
{"material": "amorphous Sn₅₆In₄₄ oxide", "family": "amorphous oxide semiconductors", "design": {"base": "In", "second": "Sn", "second_percent": 56, "third": null, "third_percent": 0, "fourth": null, "fourth_percent": 0}, "nominal_atomic_percent": {"In": 15.83, "O": 64.03, "Sn": 20.14}, "method": "One cell of this glass, which learned potentials quenched from the melt and DFT then relaxed. One cell's values scatter about the glass's. Springs kept the hot anions from pairing. So fast a quench leaves more disorder than a real glass has, and the composition may really crystallise or unmix. VASP then calculated the cells in r²SCAN+rVV10 at one k-point, without spin. A cell counts as relaxed if no force is over 0.15 eV/Å. A learned potential proposes how the ions follow a strain or a field, and directions in which it slides are pinned. That can leave one cell's modulus a fifth too high. The moduli are Voigt's averages, an upper bound. Neighbours are counted within 1.32 times the cation's usual distance to its three nearest anions, and their means are over the cations. The mean bond length averages each kind of bond's median. The formation energy is from the elements' crystals and molecules, whose runs had their own cutoff and k-meshes, with no correction. The electrons' responses are plain r²SCAN's. The spectrum is of independent electrons on a finer mesh, with the empty bands raised by HSE06's shift. Tauc's line is fitted where α is 30,000 to 200,000 per cm, and no gap is given where it ends well below the cells' lowest transitions. The index is at 633 nm, from ε∞ in a finite field, with that spectrum's dispersion.", "check_against_measurements": {"summary": "Against measurements on dense films and bulk glasses of oxides and oxynitrides, this method's mean error, and its root-mean-square error in a change, were: density 1% low and 5% (45 cases); Young's modulus 18% low and 21% (29 cases); index 1% high and 3% (34 cases); dielectric constant κ 3% low and 37% (76 cases); Tauc gap 13% low and 23% (31 cases, and 1 with no value). Over amorphous materials of all sorts, they were 1% high and 2% for 50 bond lengths, and 1% high and 13% for 53 coordination numbers. No formation energy or thermal conductivity was compared.", "properties": {"density": {"bar": "met", "least_change_taken_as_resolved": "12%"}, "Young's modulus": {"bar": "missed, with an error in a change of 21% (23% among films), against a bar of 11% and 64% for predicting no change", "least_change_taken_as_resolved": "26%"}, "refractive index": {"bar": "missed, with an error in a change of 4.1% among films, against a bar of 3.5% and 19% for predicting no change", "least_change_taken_as_resolved": "7%"}, "dielectric constant κ": {"bar": "missed, with an error in a change of 37% (45% among films), against a bar of 15% and 90% for predicting no change", "least_change_taken_as_resolved": "57%"}, "mean bond length": {"bar": "missed, with an error in a change of 2.7% among films, against a bar of 2% and 22% for predicting no change", "least_change_taken_as_resolved": "4%"}, "mean coordination number": {"bar": "missed, with an error in a change of 13% (15% among films), against a bar of 10% and 69% for predicting no change", "least_change_taken_as_resolved": "17%"}}}, "atoms_in_the_cell": {"In": 16, "O": 64, "Sn": 20}, "density_g_per_cm3": 6.774, "youngs_modulus_gpa": 116.009, "mean_coordination": 5.778, "mean_bond_length_angstrom": 2.109, "formation_energy_ev_per_atom": -1.766, "bulk_modulus_gpa": 117.952, "shear_modulus_gpa": 43.414, "failures": [], "structure_from_the_learned_potential": {"cubic_cell_side_angstrom": 10.891, "positions_angstrom": {"In": [[1.235, 10.373, 6.102], [10.305, 7.567, 10.075], [4.392, 0.373, 7.878], [0.61, 10.496, 9.219], [2.418, 6.267, 0.045], [8.053, 7.977, 1.455], [2.754, 0.008, 0.945], [1.893, 2.868, 5.904], [8.424, 0.492, 1.406], [4.166, 0.988, 3.927], [7.677, 3.705, 10.179], [4.524, 8.836, 9.836], [10.158, 5.012, 1.931], [6.788, 3.341, 2.717], [9.618, 7.188, 7.015], [1.597, 6.555, 3.989]], "O": [[2.157, 8.456, 5.748], [9.97, 7.018, 1.29], [3.732, 5.291, 1.3], [2.29, 0.928, 4.987], [7.561, 5.779, 0.354], [4.627, 3.106, 3.218], [0.323, 2.655, 4.359], [9.81, 0.965, 9.782], [4.827, 0.598, 1.824], [2.429, 1.63, 2.496], [3.768, 8.994, 0.924], [5.513, 1.688, 5.342], [5.013, 2.253, 8.971], [0.057, 0.619, 7.399], [2.761, 1.793, 7.581], [6.062, 3.702, 0.777], [7.674, 0.438, 7.131], [0.643, 5.864, 10.006], [8.32, 8.247, 10.247], [1.696, 7.044, 1.896], [3.671, 6.706, 4.317], [6.015, 7.546, 2.015], [6.005, 5.306, 3.227], [0.479, 9.175, 0.023], [5.896, 9.742, 8.579], [7.312, 1.599, 10.838], [9.022, 8.935, 6.221], [3.565, 2.656, 0.292], [10.533, 10.763, 4.675], [10.837, 5.342, 3.875], [2.384, 9.922, 7.939], [5.873, 5.134, 5.826], [2.731, 7.774, 9.586], [6.995, 9.872, 1.285], [9.422, 3.677, 0.483], [1.49, 10.195, 2.475], [3.532, 4.204, 6.293], [2.476, 4.401, 3.835], [0.128, 3.745, 6.69], [6.188, 7.867, 5.305], [9.264, 6.061, 8.795], [0.095, 8.555, 8.251], [8.721, 2.47, 5.902], [1.048, 3.84, 1.228], [3.987, 7.108, 7.201], [0.732, 6.261, 7.155], [3.388, 4.821, 9.074], [7.449, 10.144, 4.663], [8.786, 5.618, 5.845], [1.559, 1.047, 10.479], [10.335, 1.344, 1.747], [4.96, 10.002, 6.271], [4.125, 0.095, 10.113], [5.409, 6.965, 10.22], [9.438, 9.606, 2.242], [8.31, 7.485, 3.565], [6.461, 4.954, 8.727], [7.61, 1.532, 3.133], [8.49, 4.361, 3.43], [0.14, 8.145, 3.932], [4.258, 9.684, 3.786], [0.958, 3.239, 9.32], [9.092, 3.384, 8.616], [7.393, 7.52, 7.582]], "Sn": [[5.327, 1.59, 0.01], [9.811, 4.007, 5.011], [4.757, 5.237, 7.636], [0.028, 2.358, 0.064], [0.679, 0.98, 3.342], [4.357, 4.766, 4.504], [4.222, 8.328, 5.387], [5.28, 9.412, 2.127], [2.872, 3.533, 2.024], [9.255, 1.555, 7.81], [0.402, 8.588, 1.952], [2.006, 7.786, 7.735], [7.284, 6.743, 9.381], [6.93, 9.319, 6.782], [9.261, 9.18, 4.263], [5.644, 5.805, 1.073], [7.389, 1.168, 5.15], [2.982, 2.856, 9.249], [10.818, 4.735, 8.455], [7.241, 6.229, 4.678]]}}, "structure_relaxed_by_dft": {"cubic_cell_side_angstrom": 10.867, "positions_angstrom": {"In": [[1.203, 10.319, 6.074], [10.296, 7.571, 10.047], [4.38, 0.386, 7.842], [0.63, 10.485, 9.193], [2.409, 6.229, 0.06], [8.031, 7.952, 1.445], [2.74, 0.005, 0.942], [1.88, 2.855, 5.888], [8.419, 0.475, 1.363], [4.153, 0.975, 3.94], [7.656, 3.695, 10.145], [4.502, 8.821, 9.804], [10.13, 5.018, 1.917], [6.776, 3.314, 2.702], [9.602, 7.177, 6.984], [1.59, 6.542, 4.025]], "O": [[2.146, 8.413, 5.721], [9.959, 7.017, 1.274], [3.724, 5.277, 1.326], [2.274, 0.906, 4.981], [7.559, 5.794, 0.383], [4.621, 3.083, 3.22], [0.311, 2.649, 4.336], [9.785, 0.963, 9.766], [4.822, 0.602, 1.827], [2.414, 1.62, 2.486], [3.755, 8.969, 0.922], [5.51, 1.707, 5.34], [5.008, 2.266, 8.94], [0.061, 0.626, 7.374], [2.745, 1.79, 7.564], [6.049, 3.707, 0.773], [7.662, 0.427, 7.113], [0.64, 5.858, 9.975], [8.311, 8.255, 10.212], [1.699, 7.015, 1.922], [3.669, 6.663, 4.321], [5.992, 7.529, 2.045], [5.989, 5.282, 3.228], [0.506, 9.178, 0.029], [5.879, 9.722, 8.555], [7.295, 1.598, 10.803], [8.989, 8.925, 6.209], [3.564, 2.666, 0.301], [10.478, 10.749, 4.662], [10.814, 5.335, 3.862], [2.392, 9.891, 7.91], [5.878, 5.102, 5.836], [2.717, 7.744, 9.575], [6.973, 9.844, 1.245], [9.399, 3.686, 0.462], [1.491, 10.165, 2.485], [3.526, 4.189, 6.312], [2.467, 4.358, 3.868], [0.125, 3.742, 6.67], [6.175, 7.847, 5.29], [9.241, 6.058, 8.77], [0.098, 8.549, 8.213], [8.708, 2.459, 5.88], [1.051, 3.851, 1.222], [3.991, 7.092, 7.196], [0.746, 6.242, 7.124], [3.379, 4.813, 9.078], [7.406, 10.114, 4.626], [8.768, 5.602, 5.83], [1.573, 1.068, 10.441], [10.322, 1.334, 1.727], [4.942, 9.993, 6.235], [4.114, 0.108, 10.083], [5.398, 6.954, 10.217], [9.419, 9.582, 2.225], [8.295, 7.459, 3.553], [6.451, 4.944, 8.738], [7.617, 1.511, 3.11], [8.473, 4.342, 3.408], [0.13, 8.138, 3.948], [4.229, 9.654, 3.768], [0.949, 3.244, 9.295], [9.067, 3.38, 8.582], [7.357, 7.494, 7.56]], "Sn": [[5.311, 1.598, 0.01], [9.788, 3.998, 4.988], [4.757, 5.217, 7.638], [0.027, 2.365, 0.061], [0.668, 0.973, 3.332], [4.357, 4.73, 4.518], [4.213, 8.306, 5.363], [5.271, 9.397, 2.118], [2.861, 3.524, 2.038], [9.235, 1.55, 7.789], [0.412, 8.563, 1.959], [2.014, 7.756, 7.718], [7.274, 6.743, 9.369], [6.905, 9.298, 6.769], [9.222, 9.164, 4.246], [5.632, 5.797, 1.091], [7.378, 1.16, 5.129], [2.965, 2.843, 9.237], [10.784, 4.731, 8.427], [7.22, 6.209, 4.667]]}}, "run_times": ["melt and quench on the learned potential PET-MAD-S 1.6, 6 runs (100 to 103 atoms): 2,362 to 6,273 s each on 16 vCPUs (AMD EPYC, Intel Xeon).", "r²SCAN+rVV10 relaxation in VASP, 6 runs (100 to 103 atoms): 536 to 5,241 s each on 16 vCPUs (AMD EPYC, Intel Xeon).", "r²SCAN response to a field in VASP, 4 runs (100 to 103 atoms): 1,521 to 3,747 s each on 16 vCPUs (AMD EPYC, Intel Xeon).", "r²SCAN+rVV10 force constants in VASP, 4 runs (100 to 103 atoms): 758 to 1,248 s each on 16 vCPUs (AMD EPYC, Intel Xeon).", "r²SCAN+rVV10 elastic constants in VASP, 6 runs (100 to 103 atoms): 1,371 to 2,514 s each on 16 vCPUs (AMD EPYC, Intel Xeon).", "HSE06 levels in VASP, 4 runs (100 to 103 atoms): 265 to 656 s each on 16 vCPUs (AMD EPYC).", "r²SCAN optical spectrum in VASP, 4 runs (100 to 103 atoms): 1,161 to 2,258 s each on 16 vCPUs (AMD EPYC, Intel Xeon)."]}